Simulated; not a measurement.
{"formula": "C18H26Cl2N2", "space_group": "P-1", "property": "effective masses", "method": {"name": "r²SCAN+rVV10 without spin–orbit coupling or phonons, as the bare bands' conductivity masses, averaged over each edge's carriers at 300 K", "program": "The DFT code and BoltzTraP2 26.3.1"}, "notes": ["A carrier's mass is the harmonic mean over directions.", "The distance to the next band is the least at one k-point, among the states within 0.1 eV of the edge.", "A density-of-states mass gives the effective density of states at 300 K, and can lie under the conductivity mass where a band isn't parabolic.", "Values are capped at 50 mₑ. A heavier mass is only rough, and the interpolation's noise can make it far too light.", "Coordinates of k are in the reciprocal axes of the conventional cell.", "The remaining notes are on the crystal's structure and ground state.", "In a crystal of molecules, the gap in r²SCAN+rVV10 was typically 35 to 45% narrower than by G₀W₀ in our tests."], "values": {"electron_mass_mₑ": 8.5, "electron_masses_by_direction_mₑ": {"at 17° from b": 4.2, "at 19° from the normal to the bc plane": 10, "at 3° from the normal to the ab plane": "over 50"}, "electron_density_of_states_mass_mₑ": 6.8, "effective_density_of_conduction_states_at_300_K_per_cm3": 4.5e+20, "conduction_bottom_at": "Γ", "distance_to_the_next_conduction_band_eV": 0.69, "hole_mass_mₑ": 4.7, "hole_masses_by_direction_mₑ": {"along [1−10]": 1.6, "at 3° from [110]": "over 50", "normal to the ab plane": "over 50"}, "hole_density_of_states_mass_mₑ": 8.6, "effective_density_of_valence_states_at_300_K_per_cm3": 6.4e+20, "valence_top_at": "zone-boundary point k = (0.5, 0.5, 0.5)", "distance_to_the_next_valence_band_eV": 0.04}, "structure": {"cell": {"a": 5.808, "b": 6.084, "c": 12.891, "alpha": 88.61, "beta": 79.3, "gamma": 73.87}, "sites": [["C", "2i", 0.0095, 0.0731, 0.0426], ["C", "2i", 0.0657, 0.3581, 0.1938], ["C", "2i", 0.088, 0.7813, 0.7765], ["C", "2i", 0.0813, 0.0387, 0.6278], ["C", "2i", 0.1167, 0.9213, 0.8549], ["C", "2i", 0.1819, 0.6166, 0.5902], ["C", "2i", 0.1911, 0.3456, 0.0915], ["C", "2i", 0.2083, 0.799, 0.6629], ["C", "2i", 0.4811, 0.7752, 0.6547], ["H", "2i", -0.0085, 0.6266, 0.5896], ["H", "2i", 0.1149, 0.9355, 0.3647], ["H", "2i", 0.095, 0.4747, 0.2484], ["H", "2i", 0.1081, 0.1706, 0.6763], ["H", "2i", 0.1596, 0.0596, 0.5456], ["H", "2i", 0.2374, 0.0297, 0.8341], ["H", "2i", 0.2732, 0.4455, 0.6136], ["H", "2i", 0.2747, 0.2083, 0.9444], ["H", "2i", 0.2677, 0.6403, 0.5095], ["H", "2i", 0.3185, 0.4452, 0.0652], ["H", "2i", 0.4404, 0.2058, 0.4278], ["H", "2i", 0.428, 0.3942, 0.3201], ["H", "2i", 0.4851, 0.0948, 0.2978], ["N", "2i", 0.1623, 0.2068, 0.0193], ["Cl", "2i", 0.4795, 0.7295, 0.1677]], "relaxed_in": "r²SCAN+rVV10", "starting_structure": "a measured one from the Crystallography Open Database"}, "ground_state": {"method": "r²SCAN+rVV10", "program": "dft", "energy_above_hull_meV_per_atom": 128, "magnetic_order": "none"}, "notes_on_the_results": {"notes": ["Electrons, whose edge lies at Γ: 4.24 mₑ at 17° from b, 10.1 at 19° from the normal to the bc plane and 53 at 3° from the normal to the ab plane, with a harmonic mean of 8.50. Their density-of-states mass, with all bands and valleys, is 6.83 mₑ. At the edge's own wavevector, the next band lies 1.18 eV higher. Among the states within 0.1 eV of the edge, that vertical distance falls to about 0.69 eV.", "Holes, whose edge lies at the zone-boundary point k = (0.5, 0.5, 0.5): 1.63 mₑ along [1−10], 57 at 3° from [110] and 590 normal to the ab plane, with a harmonic mean of 4.73. Their density-of-states mass, with all bands and valleys, is 8.64 mₑ. At the edge's own wavevector, the next band lies 0.06 eV lower. Among the states within 0.1 eV of the edge, that vertical distance falls to about 0.04 eV.", "The remaining notes are on the crystal's structure and ground state.", "Its volume ends 6% smaller than in the measured structure from which it began. The calculation leaves out thermal and zero-point expansion."], "on_the_method": {"known_error": "We have no test on crystals of molecules or on bands as narrow as its electrons' and holes', whose masses depend strongly on the functional, and whose real carriers often hop as small polarons."}}, "run_times": {"this_property": ["r²SCAN+rVV10 single point with band energies, 4 runs (48 atoms, 24 k-points): from 21 s (bands at 71 k-points) to 44 s (bands at 304 k-points) on 16 vCPUs (Intel Xeon), summing to 2.4 min.", "BoltzTraP2, band interpolation and Boltzmann transport (48 atoms, 6 bands, 335 irreducible k-points): 3 s on 4 vCPUs (Intel Xeon).", "Together these used 39 vCPU-minutes."]}}